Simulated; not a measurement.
{"formula": "HfNbN", "space_group": "P3m1", "property": "plasma frequency and Fermi velocity", "method": {"name": "r²SCAN", "program": "The DFT code and BoltzTraP2 26.3.1", "known_error": "In our tests on 28 metals, its plasma frequencies missed the measured ones by 13% in the median and were mostly too high, most of all in the magnets Fe and FeSn, at 1.7 and 2.6 times the measured."}, "notes": ["BoltzTraP2 interpolated the bands from 523 irreducible k-points. The sums over the Fermi surface are at 300 K, without spin–orbit coupling. The plasma frequency is Drude's, unscreened. All electrons are taken to have one mean free path λ, which isn't calculated. Correlations that make electrons heavier are left out."], "values": {"plasma_frequency_eV": 2.77, "rms_fermi_velocity_1e5_m_per_s": 4.41, "resistivity_times_mean_free_path_1e-16_ohm_m2": 30.2, "lowest_plasma_frequency_eV": 2.56, "highest_plasma_frequency_eV": 3.15, "resistivity_times_mean_free_path_along_best_axis_1e-16_ohm_m2": 25.6, "resistivity_times_mean_free_path_along_worst_axis_1e-16_ohm_m2": 33.2}, "structure": {"cell": {"a": 3.159, "c": 5.025}, "sites": [["Hf", "1a", 0, 0, 0], ["Nb", "1b", "1/3", "2/3", 0.4962], ["N", "1c", "2/3", "1/3", 0.7475]], "relaxed_in": "r²SCAN", "starting_structure": "a calculated one from the Alexandria database"}, "ground_state": {"method": "r²SCAN", "program": "dft", "energy_above_hull_meV_per_atom": 78, "magnetic_order": "none"}, "notes_on_the_results": {"notes": ["The plasma frequency is 2.56 eV in the ab plane and 3.15 along c, with a root mean square of 2.77. On their own k-mesh, these sums have 0.22 states per eV and atom at the Fermi level.", "The resistivity times λ is 33.2 × 10⁻¹⁶ Ω m² in the ab plane and 25.6 along c, with a harmonic mean of 30.2."]}, "run_times": {"this_property": ["r²SCAN single point with band energies, 3 runs (3 atoms, 1,176 k-points): from 12 s (bands at 211 k-points) to 16 s (bands at 320 k-points) on 4 vCPUs (Intel Xeon), summing to 44 s.", "BoltzTraP2, band interpolation and Boltzmann transport, 2 runs (3 atoms, 3 bands): 6 s (523 irreducible k-points) and 7 s (211 irreducible k-points) on 4 vCPUs (AMD EPYC).", "Together these used 3.8 vCPU-minutes."]}}